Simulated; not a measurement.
{"formula": "Sc2Se3", "space_group": "Fddd", "property": "point defect", "of": {"defect": "Zr on Sc's site", "site": ["Sc", "16g", 0.125, 0.125, 0.042]}, "method": {"name": "HSE06 supercell at one k-point, with the atoms held where r²SCAN left them after a search in PBEsol, and corrected for its size", "program": "VASP 6.6.1, with our DFT code for the band gap and the permittivities, and pydefect 0.10.1 for the correction", "known_error": "Twenty donors' levels were 0.13 eV from measured ones on average, but the eight deeper than 0.1 eV were 0.3 off and the worst 1.2."}, "notes": ["Only the nearest neighbours are listed, so longer bonds may be left out.", "A shallow level's depth isn't the hybrid's own, since the model takes its mass and permittivity from the study in r²SCAN."], "caution": "Some of these results are doubtful; see the notes after them.", "values": {"host_band_gap_eV": 1.46, "stable_charges": [1, 0], "further_charges_may_be_stable": true, "transition_levels": [{"charges": "+1/0", "above_valence_band_eV": 1.44, "below_conduction_band_eV": 0.02, "kind": "shallow donor"}]}, "structure": {"origin_choice": 2, "cell": {"a": 7.724, "b": 10.88, "c": 23.077}, "sites": [["Sc", "16g", 0.125, 0.125, 0.042], ["Sc", "16g", 0.125, 0.125, 0.3762], ["Se", "16e", 0.3704, 0.125, 0.125], ["Se", "32h", 0.1198, 0.3722, 0.2066]], "relaxed_in": "r²SCAN", "starting_structure": "a calculated one from the Materials Project"}, "ground_state": {"method": "r²SCAN", "program": "our DFT code", "energy_above_hull_meV_per_atom": 0, "magnetic_order": "none"}, "notes_on_the_results": {"notes": ["Charges from +1 to −1 were calculated, in a supercell of 60 atoms whose images lie 10.9 Å apart. There, at one mean-value k-point, away from Γ, VASP relaxed ten defect structures with PBEsol, and then, with r²SCAN, the best at each charge that the defect held. A relaxation stops, often at its first step in the second functional, once it is predicted to gain under 4 meV more in the first or 8 meV in the second, and that gain is counted. One that runs out of steps may have up to 50 meV left. The size correction (after Kumagai and Oba) uses a static permittivity of 21 to 22 by axis. Of two sites it is on the one that is lowest at a charge of +1, by 0.04 eV in PBEsol. Its other charges were started only there, and on another site its levels may differ.", "VASP then ran HSE06 on three of the defect's structures and on the perfect cell, with the atoms held. Those are the states that were stable in r²SCAN or might become so, and the hybrid hasn't tested any other charge. The valence-band top is the perfect cell's highest level, moved by r²SCAN's step from its k-point to the true top, and the gap of 1.5 eV is HSE06's by our DFT code.", "As the Fermi level rises through the gap, the defect's charge goes from +1 to 0. (+1/0) is shallow: no deeper state of its electron was found, and a hydrogen-like model with a calculated band mass of 0.52 free-electron masses binds it by roughly 0.016 eV. No negative state was found to be stable in the gap (though the crossing (+1/−1) lies only 0.14 eV inside the conduction band).", "Counting from the valence-band top, the study from r²SCAN's energies, in the same gap, has (+1/0) shallow, about 0.016 eV from the conduction-band bottom by a hydrogen-like model.", "At a charge of +1, it has 6 Se at 2.69 Å, where Sc had 6 Se at 2.69 to 2.73 Å.", "Where Zr has a partly filled d or f shell, its levels are less sure, since its structures and spins are r²SCAN's, and a hybrid too can misplace such a shell. At a charge of −1 the extra electrons spread widely from each of the search's usual starting structures that settled in PBEsol, whose conduction band lies too low. So four distorted starting structures were relaxed again at a k-point where that band lies 0.21 eV higher. None gave a settled structure with those electrons localised in the gap. A DX centre isn't ruled out.", "The remaining notes are on the crystal's structure and ground state.", "At its size, the gap in r²SCAN is typically 20 to 40% too narrow, by our tests, and can be under half the real one."]}, "run_times": {"this_property": ["Our DFT code, r²SCAN single point (20 atoms, 25 k-points): 17 s on 4 vCPUs (Intel Xeon Platinum 8488C).", "Our DFT code, HSE06 single point (20 atoms, 32 k-points): 48 min on 32 vCPUs (AMD EPYC).", "Our DFT code, r²SCAN single point with band energies (20 atoms, 63 k-points, bands at 4 k-points): 27 s on 4 vCPUs (AMD EPYC).", "Our DFT code, r²SCAN DFPT Γ-point phonons, permittivity and Born charges with their ground state (20 atoms, 48 k-points, further k-points of its own for the field's response): 8 s on one H100 GPU.", "pydefect, finite-size charge corrections, 12 runs: 2 to 4 s each on 4 vCPUs, summing to 33 s.", "Its runs, timed or not, include those on the perfect crystal, and the semilocal search for the defect's structures."]}}